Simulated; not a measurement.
{"series": "The residual resistivity of TiAl (L10) with defects, about 12 for each 100 of all the crystal's sites", "what_changes": "the defect", "about": "These values are gathered from the members' own records, and the series may have further members that aren't given here. A pair of members is compared in the methods that have both. The methods disagree on it if two put it in opposite orders, each by more than any stated margin, and it's otherwise too close to tell if one is within that margin. Signs are counted likewise. A percentage is null where the mean size is within the margin. Agreement between methods doesn't show that they're right.", "quantities": [{"quantity": "the residual resistivity, in µΩ·cm", "methods_and_checks": [{"for": ["Al on sites of Ti", "Ti on sites of Al", "vacancies on sites of Al", "vacancies on sites of Ti"], "about": "The Kubo–Greenwood formula on plane-wave DFT in VASP, with our own extrapolation from an added scattering rate η to none, in three random supercells of about 200 sites, with their atoms at rest after relaxations by a learned potential and then PBEsol. The cells' scatter leaves a value unsure by several per cent or more, in all the methods alike, so close members' order is unsure. We didn't calculate whether a crystal would hold so much disorder. We compared about 680 of our results with about 3 defects for each 100 sites, in PBEsol, with the dilute limit by another method and program, which they needn't match exactly. In hosts with ample carriers, about 530 defects with no spin gave a median of 0.99 times that limit, with four fifths between 0.78 and 1.22 times, and all between 0.3 and 2.5. Another 70 weak scatterers, whose limit is under 5 µΩ·cm, gave 0.8 to 2.3 times, and 34 that were run with spin 0.2 to 1.9. In semimetals and other hosts with few carriers, 46 gave 0.1 to 3.3 times. That leaves out the cases that we call unresolved and ten whose guests lay in another place, and no larger amount was compared. The functionals share these errors, so their spread is no bound on them. This method narrowly passed its lab check on crystals. r²SCAN (or PBEsol, for three with moments) was off by a factor of 1.32 on average, where our limit for passing is 1.35, against the measured residual resistivities of 21 crystals with 2 to 26% of vacancies or solutes. It gave 0.6 to 1.3 times the measured value, but 3.5 times for one nitride whose perfect crystal is unstable. It put in the right order all ten pairs that differ only in amount, and whose measured values differ by over 20%. None had interstitials or exchanged atoms, and none was of NiAl, TiN, Ru, Mo, Rh or Ir."}, {"for": ["O between the sites"], "about": "The Kubo–Greenwood formula on plane-wave DFT in VASP, with our own extrapolation from an added scattering rate η to none, in three random supercells of about 200 sites, with their atoms at rest after relaxations by a learned potential and then PBEsol. That potential alone chose the place between the sites. The cells' scatter leaves a value unsure by several per cent or more, in all the methods alike, so close members' order is unsure. We didn't calculate whether a crystal would hold so much disorder. We compared about 680 of our results with about 3 defects for each 100 sites, in PBEsol, with the dilute limit by another method and program, which they needn't match exactly. In hosts with ample carriers, about 530 defects with no spin gave a median of 0.99 times that limit, with four fifths between 0.78 and 1.22 times, and all between 0.3 and 2.5. Another 70 weak scatterers, whose limit is under 5 µΩ·cm, gave 0.8 to 2.3 times, and 34 that were run with spin 0.2 to 1.9. In semimetals and other hosts with few carriers, 46 gave 0.1 to 3.3 times. That leaves out the cases that we call unresolved and ten whose guests lay in another place, and no larger amount was compared. The functionals share these errors, so their spread is no bound on them. This method narrowly passed its lab check on crystals. r²SCAN (or PBEsol, for three with moments) was off by a factor of 1.32 on average, where our limit for passing is 1.35, against the measured residual resistivities of 21 crystals with 2 to 26% of vacancies or solutes. It gave 0.6 to 1.3 times the measured value, but 3.5 times for one nitride whose perfect crystal is unstable. It put in the right order all ten pairs that differ only in amount, and whose measured values differ by over 20%. None had interstitials or exchanged atoms, and none was of NiAl, TiN, Ru, Mo, Rh or Ir."}], "members": [{"member": "Al on sites of Ti", "note": "These cells have no spin, though r²SCAN gives their host or guest moments in some of our other runs. So r²SCAN's value may not be for its own lowest state.", "r²SCAN": 108.0, "PBEsol": 111.0, "LDA": 112.0}, {"member": "O between the sites", "note": "These cells have no spin, though r²SCAN gives their host or guest moments in some of our other runs. So r²SCAN's value may not be for its own lowest state.", "r²SCAN": 112.0, "PBEsol": 107.0, "LDA": 106.0}, {"member": "Ti on sites of Al", "note": "These cells have no spin, though r²SCAN gives their host or guest moments in some of our other runs. So r²SCAN's value may not be for its own lowest state.", "r²SCAN": 127.0, "PBEsol": 123.0, "LDA": 122.0}, {"member": "vacancies on sites of Al", "note": "These cells have no spin, though r²SCAN gives their host or guest moments in some of our other runs. So r²SCAN's value may not be for its own lowest state. In the relaxation up to 47% of a cell's atoms on sites moved by over 0.6 Å, so the lattice has partly rebuilt itself, and the name says only how it began. A cell changed its shape by 23%, which a film's surroundings might not allow.", "r²SCAN": 199.0, "PBEsol": 188.0, "LDA": 186.0}, {"member": "vacancies on sites of Ti", "note": "These cells have no spin, though r²SCAN gives their host or guest moments in some of our other runs. So r²SCAN's value may not be for its own lowest state. In the relaxation up to 20% of a cell's atoms on sites moved by over 0.6 Å, so the lattice has partly rebuilt itself, and the name says only how it began. A cell changed its shape by 24%, which a film's surroundings might not allow. A relaxation stopped early, with forces of up to 0.11 eV/Å and pressures of up to 0.0 GPa.", "r²SCAN": 208.0, "PBEsol": 200.0, "LDA": 201.0}], "agreement": {"margin": 2.0, "all methods": {"on_each_member's_sign": {"agree": 5, "disagree": 0}, "on_each_pair's_order": {"agree": 9, "disagree": 1}}, "PBEsol against r²SCAN": {"on_each_member's_sign": {"agree": 5, "disagree": 0}, "on_each_pair's_order": {"agree": 9, "disagree": 1}, "mean_difference": -5.0, "mean_absolute_difference_as_percent_of_the_mean_size": 4.1, "mean_absolute_difference_in_changes_between_members_as_percent_of_their_mean_size": 11.1}, "LDA against r²SCAN": {"on_each_member's_sign": {"agree": 5, "disagree": 0}, "on_each_pair's_order": {"agree": 9, "disagree": 1}, "mean_difference": -5.4, "mean_absolute_difference_as_percent_of_the_mean_size": 4.6, "mean_absolute_difference_in_changes_between_members_as_percent_of_their_mean_size": 12.5}}}]}